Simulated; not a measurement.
{"formula": "Nb2Te3O11", "space_group": "P2_12_12", "property": "large polarons", "method": {"name": "r²SCAN, by Fröhlich's model and Feynman's solution of it, from the band masses, the Born charges and the vibrations at Γ", "program": "dft", "known_error": "In our tests on six simple semiconductors and halides, the electrons' coupling lay within 20% of the value that follows from measurements in five (listed by Devreese, arXiv:cond-mat/0004497) and was half of it in CuCl (whose measured phonon we took from memory), and holes, edges of d or f bands and compounds of Pb, Bi or Po weren't tested."}, "notes": ["The values leave out spin–orbit coupling.", "The remaining notes are on the crystal's structure and ground state.", "In a wide-gap oxide of Ti, V, Nb, Ta, Mo or W, the gap in r²SCAN is typically 0 to 15% below the measured edge of absorption, by our tests."], "caution": "Some of these results are doubtful; see the notes after them.", "values": {"electron_frohlich_coupling": null, "electron_polaron_binding_meV": null, "electron_polaron_mass_m_e": null, "hole_frohlich_coupling": null, "hole_polaron_binding_meV": null, "hole_polaron_mass_m_e": null, "mean_longitudinal_polar_phonon_meV": null}, "structure": {"cell": {"a": 7.8, "b": 15.764, "c": 4.028}, "sites": [["Nb", "4c", 0.1284, 0.3983, 0.2523], ["Te", "2a", 0, 0, 0.1372], ["Te", "4c", 0.1902, 0.2032, 0.8587], ["O", "2b", 0, 0.5, 0.1959], ["O", "4c", 0.0819, 0.6722, 0.2114], ["O", "4c", 0.1366, 0.1148, 0.1597], ["O", "4c", 0.1461, 0.9563, 0.8063], ["O", "4c", 0.1485, 0.3933, 0.697], ["O", "4c", 0.2486, 0.782, 0.8123]], "relaxed_in": "r²SCAN", "starting_structure": "a measured one from the Crystallography Open Database"}, "ground_state": {"method": "r²SCAN", "program": "dft", "energy_above_hull_meV_per_atom": 0, "magnetic_order": "none"}, "notes_on_the_results": {"notes": ["A vibration at Γ is too near zero to tell whether the crystal would distort. It lies at 16i cm⁻¹, and its kinetic energy is 67% O and 25% Te. The model can't be solved with that vibration. ε∞, which doesn't depend on the vibrations, is 4.49."]}, "run_times": {"this_property": ["r²SCAN DFPT Γ-point phonons, permittivity and Born charges with their ground state (32 atoms, 16 k-points, further k-points of its own for the field's response): 2.4 min on 16 vCPUs (AMD EPYC).", "r²SCAN DFPT Γ-point phonons with their ground state (32 atoms, 80 k-points): 8.1 min on 16 vCPUs (AMD EPYC).", "r²SCAN single point with band energies (32 atoms, 16 k-points, bands at 56 k-points): 34 s on 16 vCPUs (AMD EPYC).", "r²SCAN single point with band energies, 2 runs (32 atoms, 16 k-points): 25 s (bands at 4 k-points) and 30 s (bands at 7 k-points) on 4 vCPUs (AMD EPYC).", "Together these used 3.0 vCPU-hours."]}}